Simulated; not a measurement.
{"property": "adsorption energy", "adsorbate": "Hf(NEtMe)4", "adsorbate_name": "tetrakis(ethylmethylamido)hafnium", "adsorbate_formula": "C12H32HfN4", "surface": "TiN(111), with a full layer of O in the places of the next N", "series": ["Adsorption of compounds of Hf on TiN(111), with a full layer of O in the places of the next N, changing the ligands", "Adsorption of Hf(NEtMe)4 on TiN(111), changing how the surface is ended"], "definition": "The energy of the slab with one adsorbate, less those of the relaxed clean slab and the free adsorbate, so that a negative one means binding. It has no zero-point, thermal or spin–orbit term.", "method": "Plane-wave PAW DFT, with a dipole correction and Gaussian smearing of 0.2 eV, extrapolated to none. r²SCAN+rVV10 relaxed the slabs at a cutoff of 570 eV with a shifted 2×2 mesh, and their energies are single points with a shifted 3×3 mesh. rev-vdW-DF2 and vdW-DF2 each relaxed the lowest structure and its references again, with no search of its own (so a looser form may be lower in it) and with the slab scaled to its own lattice, at 510 eV (570 for vdW-DF2). The free adsorbate is in a box, at Γ with 0.01 eV of smearing, relaxed from a conformer that the learned potential OrbMol chose. The DFT code's cutoffs are the middle of a smooth edge, and its single points have its search for lower electronic states. The slab's runs have no spin.", "slab": "The slab was cut from the bulk crystal, with 7 atomic layers, of which 4 are Ti. The lowest 3 are held at the bulk's places. A held layer of O covers its back. Its pattern was then repeated in a wider cell. Its cell has 76 Ti, 57 N and 38 O, and one adsorbate on one side, which is 0.68 per nm².", "search": "The learned potential PET-MAD with D3 and another learned potential proposed poses from 240 starts and 48 further moves. DFT took a few steps in 10 trials, and went on to relax 5. The search was for the whole molecule, and didn't look for its reactions, whose products may lie much lower. Starts were put in contact, so a barrier may lie between the gas and a structure here.", "known_errors": "This sort of face wasn't checked against measurements. On others r²SCAN+rVV10 mostly bound small adsorbates too strongly, with mean errors of 23% for atoms, radicals and CO on bare metals, 31% for other molecules there and 41% on bare conducting compounds. Against the RPA on its own structures, on Cu, Ru, Mo and TiN, r²SCAN+rVV10 bound molecules more strongly by 0.42 eV on average (44%, in 38 cases), and atoms and radicals by 0.45 eV (12%, in 17). rev-vdW-DF2 did so by 21% and 13%. In 70 random cases, two searches that were at least as thorough as this one differed by over 0.05 eV in five (by up to 1.2 eV, or about 50%), and in a sixth only one of them found a minimum with the molecule whole. So a lower structure is missed in a few per cent or more. In 25 cases, 1.3 to 2 times the area moved the energy by 0.02 eV on average (1%), and 0.19 at most. On ten metallic faces two more held layers moved CO's and O's energies by 0.06 eV on average (2%), and by 0.13 at most.", "notes": ["The full, ordered layer is an idealised ending."], "adsorption_energy_eV": {"r²SCAN+rVV10": -2.08, "rev-vdW-DF2": -1.8, "vdW-DF2": -2.35}, "agreement": "The 3 functionals agree on the sign. They span 0.55 eV, or 26% of r²SCAN+rVV10's value.", "in_r²SCAN+rVV10": {"geometry": {"about": "A bond here is a distance within 0.4 Å of the sum of two covalent radii, or 0.3 Å with H.", "binding": "1 of its N is bonded to 1 Ti of the surface. Within the slab 3 Ti–N bonds opened.", "bonds_to_the_surface": {"adsorbate N (which had bonds to 2 C and 1 Hf) to surface Ti (which had 3 N and 3 O among its neighbours)": {"ang": [2.04], "bond_index_ICOBI": [0.65]}}, "height_of_its_lowest_N_over_the_outermost_O_ang": 2.62, "its_most_changed_bonds_free_and_adsorbed_ang": {"Hf–N": [[2.05, 2.287], [2.047, 1.992], [2.038, 2.01], [2.032, 2.006]], "C–N": [[1.452, 1.501], [1.451, 1.496], [1.448, 1.464], [1.451, 1.462]], "C–H": [[1.101, 1.091], [1.104, 1.095], [1.1, 1.092], [1.095, 1.102]]}, "angles_free_and_adsorbed_deg": {"at its bonded N": [[110.6, 124.3, 125.1], [107.2, 110.1, 112.3]]}, "largest_move_in_the_slab_but_for_H_ang": {"Ti": 1.55}, "shortest_distance_to_its_periodic_images_ang": 4.83}, "parts_of_the_energy_eV": {"straining_the_slab": 1.49, "straining_the_adsorbate": 0.81, "between_its_periodic_images_without_the_slab": -0.02, "joining_the_two_in_those_shapes": -4.36}, "rVV10's_term_within_the_whole_eV": -0.9, "bader_charges_e": {"net_on_the_adsorbate's_atoms": 0.3, "at_its_closest_bonds_before_and_after": {"adsorbate N (which had bonds to 2 C and 1 Hf)": [-1.27, -1.27], "surface Ti (which had 3 N and 3 O among its neighbours)": [2.09, 2.18]}}, "dipole_of_the_free_adsorbate_debye": 0.35, "work_function_clean_and_covered_eV": [5.63, 3.5], "d_band_centre_of_the_clean_site_from_the_fermi_level_eV": {"Ti": 0.69}, "other_relaxed_structures": [{"binding": "1 of its N is bonded to 1 Ti of the surface. Within the slab 3 Ti–N bonds opened.", "closest_bonds": ["adsorbate N (which had bonds to 2 C and 1 Hf) to surface Ti (which had 3 N and 3 O among its neighbours), 2.05 Å"], "energy_from_the_same_zero_eV": -1.98}, {"binding": "No atom of it is within bonding distance of the surface, and it has no ordinary hydrogen bond.", "energy_from_the_same_zero_eV": -1.04}], "structure": {"about": "In Å, from the slab's nearest atom, with z along the outward normal.", "cell_ang": [[13.02, 0.0, 0.0], [-6.51, 11.276, 0.0], [0.0, 0.0, 33.0]], "adsorbate": ["Hf 0.66 1.56 3.25", "C -0.51 -0.91 6.25", "C 0.48 0.17 5.81", "N -0.13 1.28 5.08", "C -1.05 2.06 5.87", "H -1.22 -0.52 6.97", "H -1.06 -1.31 5.40", "H 0.03 -1.74 6.73", "H 1.25 -0.29 5.17", "H 1.01 0.55 6.69", "H -1.33 2.97 5.33", "H -1.97 1.52 6.12", "H -0.58 2.37 6.82", "C 4.73 1.00 2.51", "C 3.49 1.88 2.42", "N 2.61 1.85 3.59", "C 3.27 2.23 4.82", "H 4.49 -0.05 2.67", "H 5.38 1.33 3.32", "H 5.30 1.07 1.58", "H 3.81 2.91 2.22", "H 2.90 1.58 1.53", "H 4.00 1.48 5.16", "H 2.53 2.35 5.62", "H 3.80 3.18 4.71", "C 2.11 -1.44 2.47", "C 0.60 -1.51 2.44", "N -0.08 -0.23 2.03", "C -1.55 -0.42 2.22", "H 2.47 -0.74 3.22", "H 2.52 -1.14 1.50", "H 2.51 -2.42 2.70", "H 0.26 -2.31 1.76", "H 0.21 -1.77 3.44", "H -1.80 -0.35 3.29", "H -1.85 -1.40 1.85", "H -2.12 0.34 1.68", "C 1.70 4.87 2.39", "C 0.20 4.64 2.35", "N -0.18 3.26 2.63", "C -1.63 3.10 2.55", "H 1.92 5.91 2.16", "H 2.20 4.26 1.64", "H 2.11 4.63 3.37", "H -0.19 4.92 1.37", "H -0.30 5.30 3.08", "H -2.00 3.21 1.52", "H -2.15 3.84 3.18", "H -1.95 2.12 2.91"], "nearest_atoms_of_the_slab": ["Ti 0.00 0.00 0.00", "O -1.38 4.36 -0.63", "O 1.74 0.21 -0.46", "O 4.11 1.99 -0.63", "O -0.70 -1.60 -0.49", "O -1.05 1.42 -0.45", "O 1.02 6.14 -0.62", "O 1.37 3.17 -0.60", "O 2.05 -2.76 -0.60", "O 6.84 0.79 -0.62", "O -3.42 -0.39 -0.60", "O 3.76 4.96 -0.62", "O -3.77 2.58 -0.62", "O 4.45 -0.98 -0.62", "Ti 2.71 -1.18 -1.64", "Ti -0.69 5.94 -1.57", "Ti 5.11 0.59 -1.53", "Ti 2.04 4.72 -1.53", "Ti 2.36 1.78 -1.64", "O -0.35 -4.55 -0.62", "Ti -3.07 4.14 -1.53", "O -3.09 -3.36 -0.62", "Ti 0.35 -2.93 -1.64", "Ti -2.72 1.16 -1.63", "O -1.73 7.32 -0.62", "Ti -2.39 -1.74 -1.64", "Ti -0.33 2.95 -1.62", "O 6.50 3.76 -0.62", "N 0.70 1.64 -2.83", "N -1.77 -0.20 -2.83", "N 1.05 -1.42 -2.83"]}}, "as_the_other_functionals_relaxed_it": {"rev-vdW-DF2": {"lattice_longer_by_percent": 0.1, "bond_from_its_N_to_Ti_ang": 2.06}, "vdW-DF2": {"lattice_longer_by_percent": 2.5, "bond_from_its_N_to_Ti_ang": 2.11}}, "orbital_levels_from_the_vacuum_eV": {"about": "An empty level within 1.2 eV of the vacuum is left out.", "r²SCAN+rVV10": {"free_adsorbate": {"highest_filled": -4.68}}}, "runs_below": "They are those on the slab with its adsorbate, and any that ran out of memory. The references' had like inputs, and are left out with their warnings. The first steps were stopped after six on purpose, which the DFT code can call a failure.", "run_times": ["relaxations with a learned potential, and not DFT (220 atoms): 80 s on one shared H100.", "search for poses with the learned potential PET-MAD-S 1.6.0 and D3 (220 atoms): 2,997 s on 16 vCPUs (Intel Xeon).", "run in the DFT code that needed more memory, 10 runs: 281 to 866 s each on 8 vCPUs (AMD EPYC, Intel Xeon).", "r²SCAN+rVV10 first steps from several poses in the DFT code, 3 runs (220 atoms): 753 to 4,385 s each on 16 vCPUs (AMD EPYC, Intel Xeon).", "r²SCAN+rVV10 relaxation, 5 runs (220 atoms): 327 to 839 s each on 16 vCPUs (AMD EPYC).", "r²SCAN+rVV10 single point, 3 runs (220 atoms): 621 to 1,380 s each on 32 vCPUs (AMD EPYC, Intel Xeon).", "rev-vdW-DF2 relaxation (220 atoms): 1,085 s on 16 vCPUs (Intel Xeon).", "rev-vdW-DF2 single point (220 atoms): 117 s on 32 vCPUs (Intel Xeon).", "vdW-DF2 relaxation (220 atoms): 1,700 s on 16 vCPUs (Intel Xeon).", "vdW-DF2 single point (220 atoms): 155 s on 32 vCPUs (Intel Xeon).", "run in the DFT code that needed more memory: 967 s on 16 vCPUs (AMD EPYC)."]}